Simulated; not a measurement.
{"formula": "Cu2HgSiSe4", "space_group": "I-42m", "property": "Seebeck coefficient against doping and temperature", "of": {"carriers": "holes"}, "method": {"name": "Boltzmann equation at a constant relaxation time, on HSE06's bands with spin–orbit coupling", "program": "The DFT code and BoltzTraP2 26.3.1", "known_error": "In our tests on 16 doped crystals with gaps under 1 eV in r²SCAN, it missed 66 measured coefficients by 20 μV/K in the median, and nine in ten by under 70. Our tests had bands that were fitted to HSE06's levels at fewer k-points."}, "notes": ["Each mass is that of one parabolic band with as many holes and the same conductivity or Seebeck coefficient. Those are of the holes alone, and count the undoped crystal's own among them.", "The values without an axis are for grains of all orientations side by side.", "While one sign of carrier conducts, the coefficient depends on how the relaxation time changes with energy, and not on its length. The second set of values has scattering in proportion to the density of states, which in doped crystals missed measurements by more, nearly always falling short, and sometimes had the wrong sign.", "Doping only moves the Fermi level in the static crystal's bands, which is crude at 10²¹ per cm³. Phonon drag and polarons are left out, and whether the crystal can be so doped or so heated isn't calculated.", "The remaining notes are on the crystal's structure and ground state.", "r²SCAN puts Cu's and Ag's filled d levels too high, so such a compound's gap is typically 0.6 to 1.1 eV too narrow, and can close."], "caution": "Some of these results are doubtful; see the notes after them.", "structure": {"cell": {"a": 5.754, "c": 10.88}, "sites": [["Cu", "4d", 0, 0.5, 0.25], ["Hg", "2a", 0, 0, 0], ["Si", "2b", 0, 0, 0.5], ["Se", "8i", 0.2211, 0.2211, 0.3674]], "relaxed_in": "r²SCAN", "starting_structure": "a calculated one from the Alexandria database"}, "values": {"net_doping_per_cm3": [1e+18, 1e+19, 1e+20, 1e+21], "seebeck_coefficient_microvolt_per_K": {"300 K": [482, 294, 140, 61], "600 K": [622, 425, 243, 116], "900 K": [606, 507, 317, 158]}, "seebeck_coefficient_with_scattering_by_density_of_states_microvolt_per_K": {"300 K": [370, 188, 69, 17], "600 K": [504, 311, 140, 35], "900 K": [-296, 359, 202, 63]}, "seebeck_coefficient_by_axis_microvolt_per_K": {"a": {"300 K": [492, 300, 140, 62], "600 K": [624, 428, 245, 120], "900 K": [603, 511, 321, 164]}, "c": {"300 K": [467, 282, 141, 57], "600 K": [616, 420, 239, 106], "900 K": [612, 498, 308, 146]}}, "conductivity_over_relaxation_time_1e18_per_ohm_m_s": {"300 K": [0.044, 0.43, 3.9, 31], "600 K": [0.037, 0.37, 3.5, 30], "900 K": [0.035, 0.32, 3.1, 27]}, "conductivity_over_relaxation_time_by_axis_1e18_per_ohm_m_s": {"a": {"300 K": [0.041, 0.41, 3.9, 31], "600 K": [0.036, 0.36, 3.5, 30], "900 K": [0.035, 0.32, 3.1, 28]}, "c": {"300 K": [0.048, 0.46, 3.9, 32], "600 K": [0.038, 0.38, 3.6, 29], "900 K": [0.034, 0.32, 3.1, 26]}}, "undoped_seebeck_coefficient_microvolt_per_K": {"600 K": -514, "900 K": -343}, "undoped_seebeck_coefficient_with_scattering_by_density_of_states_microvolt_per_K": {"600 K": -739, "900 K": -482}, "undoped_seebeck_coefficient_by_axis_microvolt_per_K": {"a": {"600 K": -534, "900 K": -360}, "c": {"600 K": -466, "900 K": -301}}, "undoped_conductivity_over_relaxation_time_1e18_per_ohm_m_s": {"600 K": 0.00069, "900 K": 0.024}, "undoped_conductivity_over_relaxation_time_by_axis_1e18_per_ohm_m_s": {"a": {"600 K": 0.00073, "900 K": 0.026}, "c": {"600 K": 0.00062, "900 K": 0.021}}, "undoped_carriers_of_each_sign_per_cm3": {"600 K": 2900000000000000.0, "900 K": 1.2e+17}, "fermi_level_below_the_valence_band_top_eV": {"300 K": [-0.07, -0.01, 0.08, 0.25], "600 K": [-0.22, -0.1, 0.04, 0.23], "900 K": [-0.4, -0.22, -0.04, 0.2]}, "conductivity_mass_in_electron_masses": {"300 K": [0.65, 0.66, 0.72, 0.9], "600 K": [0.76, 0.77, 0.8, 0.94], "900 K": [0.88, 0.88, 0.9, 1.0]}, "seebeck_mass_in_electron_masses": {"300 K": [0.92, 0.97, 1.2, 2.1], "600 K": [1.4, 1.4, 1.5, 2.1], "900 K": [1.7, 1.7, 1.8, 2.2]}, "highest_power_factor_over_relaxation_time_1e10_W_per_m_K2_s": {"300 K": 11, "600 K": 40, "900 K": 68}, "doping_at_that_power_factor_per_cm3": {"300 K": 1e+21, "600 K": 1e+21, "900 K": 1e+21}, "seebeck_coefficient_at_that_power_factor_microvolt_per_K": {"300 K": 61, "600 K": 116, "900 K": 158}, "with_a_coefficient_of_at_least_100_microvolt_per_K": {"highest_power_factor_over_relaxation_time_1e10_W_per_m_K2_s": {"300 K": 8.5}, "doping_at_that_power_factor_per_cm3": {"300 K": 2e+20}, "seebeck_coefficient_at_that_power_factor_microvolt_per_K": {"300 K": 100}}, "gap_of_these_bands_eV": 0.88}, "ground_state": {"method": "r²SCAN", "program": "dft", "energy_above_hull_meV_per_atom": 0, "magnetic_order": "none"}, "notes_on_the_results": {"notes": ["HSE06's levels were calculated at every k-point. A rough fit to them, from r²SCAN's bands, served only to choose the first of those k-points.", "The bands have a gap of 0.88 eV, against a gap of 0.20 eV in r²SCAN with spin–orbit coupling. HSE06 was made self-consistent on a thin k-mesh, which can widen a narrow gap by about 0.05 eV.", "Within 0.3 eV of their top, the valence bands have maxima at Γ (one valley), at Γ (one valley, 0.05 eV lower), at Γ (one valley, 0.25 eV lower) and at the zone-boundary point k = (0.5, 0.5, 0) (2 valleys, 0.30 eV lower). Here k is in the reciprocal axes of the conventional cell. Valleys with a barrier of under 15 meV between them count as one. Where two bands cross, the interpolation can make the crossing look like a valley.", "The sums count the calculated bands' states within 1.2 eV of the band edges, with BoltzTraP2's limit on the Fermi function's argument (fd._FD_XMAX) set to 60. For the second set, our script finds the mean squared velocity at each energy in bins of 0.005 meV, on up to eight randomly shifted k-meshes.", "BoltzTraP2 interpolated the bands from 151 k-points that symmetry leaves distinct, and misses further points near the edges by about 1 meV. As a check, the sums were repeated with those further points in the interpolation, with other random shifts. That changes the given tables of Seebeck coefficients and conductivities by 2% or less, with a coefficient's size taken as at least 86 μV/K and at most 500.", "The undoped crystal's own electrons and holes change the coefficient by 10 μV/K or more up to 10¹⁸ per cm³ at 900 K, and the second set's often at heavier doping and lower temperature too. Those values hang on the gap, and on giving electrons and holes the same relaxation time.", "The undoped values hang on the gap, and the coefficient above all on the assumption that electrons and holes have the same relaxation time. At 600 K they hold only for a perfect crystal, since a real one's defects can outnumber so few carriers. At 300 K so few carriers cross the gap that they aren't given.", "The highest power factor is sought among the dopings of 10¹⁷ to 10²¹ per cm³ that give the coefficient the carriers' own sign, and leave the Fermi level within 0.5 eV of the gap. At 300, 600 and 900 K it is still rising at one of those limits. At 300 K its coefficient is under 100 μV/K in size, so the carriers' own conduction of heat would leave a poor thermoelectric."]}, "run_times": {"this_property": ["r²SCAN+SOC single point with band energies, 5 runs (8 atoms, 5×5×5 k-mesh): from 12 s (bands at 9 k-points) to 34 s (bands at 95 k-points) on 16 vCPUs (AMD EPYC), summing to 1.7 min.", "r²SCAN+SOC single point with band energies, 2 runs (8 atoms, 5×5×5 k-mesh): 26 s (bands at 1 k-point) and 27 s (bands at 6 k-points) on 4 vCPUs (AMD EPYC).", "Gaussian-process model of a hybrid's correction to the bands, 4 runs: 2 s each on 4 vCPUs (AMD EPYC), summing to 8 s.", "HSE06+SOC single point with band energies, 3 runs (8 atoms, 3×3×3 k-mesh, light settings): from 84 s (bands at 12 k-points) to 1.9 min (bands at 18 k-points) on 16 vCPUs (AMD EPYC), summing to 4.8 min.", "HSE06+SOC single point with band energies, 2 runs (8 atoms, 3×3×3 k-mesh, bands at 93 k-points, light settings): 16 to 18 min each on 16 vCPUs (Intel Xeon).", "BoltzTraP2, band interpolation and Boltzmann transport, 2 runs (8 atoms, 10 bands): 25 s (183 irreducible k-points) and 26 s (151 irreducible k-points) on 4 vCPUs (AMD EPYC).", "BoltzTraP2, band interpolation and search for valleys (8 atoms, 10 bands, 151 irreducible k-points): 17 s on 4 vCPUs (AMD EPYC).", "Together these used 11 vCPU-hours."]}}